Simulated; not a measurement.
{"formula": "Mg2Ir3Ga2", "space_group": "R-3m", "property": "Bader charges", "method": {"name": "r²SCAN, with Bader's analysis of the density", "program": "our DFT code", "known_error": "In our tests on over 100 crystals, our DFT code's and VASP's mean charges of an element differed by 0.01 e in the median, and by about 0.3 e at most, in perchlorates, where our DFT code's match a calculation with all the electrons."}, "notes": ["Sites are numbered by element in the order of the structure's list, and are given only where an element's atoms differ by 0.05 e or more.", "A Bader charge is not an oxidation state: in a salt it's usually smaller, and in an alloy it also counts how the atoms share the space.", "Our own script averages the atoms' charges, and gives any maximum of the density on a bond between two like atoms of a non-metal or metalloid to those atoms.", "Electrons between the atoms, as in an electride, count as an atom's unless the density has a maximum there.", "The values leave out spin–orbit coupling."], "structure": {"cell": {"a": 4.322, "c": 20.533}, "sites": [["Mg", "6c", 0, 0, 0.1306], ["Ir", "3a", 0, 0, 0], ["Ir", "6c", 0, 0, 0.263], ["Ga", "6c", 0, 0, 0.3904]], "relaxed_in": "r²SCAN", "starting_structure": "a calculated one from the Alexandria database"}, "values": {"mean_charges_e": {"Mg": 1.58, "Ir": -1.43, "Ga": 0.56}, "charges_of_unlike_sites_e": {"Ir1": -0.72, "Ir2": -1.78}, "mean_basin_volumes_Å3": {"Mg": 5.9, "Ir": 24.2, "Ga": 13.1}}, "ground_state": {"method": "r²SCAN", "program": "our DFT code", "energy_above_hull_meV_per_atom": 98, "magnetic_order": "none"}, "run_times": {"this_property": ["Our DFT code, r²SCAN single point with Bader charges (7 atoms, 864 k-points): 19 s on 4 vCPUs (AMD EPYC)."]}}